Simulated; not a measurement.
{"formula": "AgSn4", "space_group": "P4/nbm", "property": "optical response and colour of a metal", "method": {"name": "r²SCAN", "program": "dft", "known_error": "In our tests on 21 metals, its reflectance near 633 nm missed the measured one by 4 percentage points in the median, but by 19 to 28 in copper, TiN and AuAl₂, and in an earlier test by 38 in VN."}, "notes": ["The spectrum is that of independent particles, without local fields or spin–orbit coupling. The free electrons' damping isn't calculated, but taken as 0.1 eV. The transitions between bands are smeared by 0.1 eV, and their lifetimes, which would smooth peaks and dips, are left out.", "A reflectance is a flat surface's at normal incidence, and the colour is that of its mirror reflection in daylight. They and ε are means over polarisations. The film is free-standing and has that mean ε, and the sunlight is AM1.5G. The sphere is far smaller than the wavelength, and a value for a range is a mean over photon energy. The dip is the lowest clear local minimum from 390 to 750 nm, and its place is only rough.", "r²SCAN puts the filled d bands of Ag too high, so any transitions from them begin too low, in a true metal by some tenths of an eV.", "The lowest plasmon is taken as the first energy at which ε₁ rises through zero with an ε₂ under 2, or under 5 if that zero is sharp. The strongest peak of energy loss can lie far higher. Over 8 eV ε₁ often grazes zero, so the plasmon can be many eV wide, and another zero could have counted. Its energy hasn't been tested against measurement.", "The remaining notes are on the crystal's structure and ground state.", "r²SCAN puts grey tin, the reference for Sn, about 0.1 eV per atom too far below white tin, the metal (against the real difference in Mehl et al., arXiv:2010.07168). So a metal's formation energy can be about 0.1 eV too high for each Sn atom, as our fit to measured intermetallics also finds, with a wide scatter. That changes its energy above the hull only where elemental Sn is a competing phase."], "values": {"unscreened_plasma_energy_of_free_electrons_eV": 6.61, "polarisation_of_plasmon_and_onset": "none, as they are those of the mean ε", "lowest_plasmon_eV": 12.98, "interband_onset_eV": null, "reflectance_percent": {"450 nm": 74, "550 nm": 76, "633 nm": 78, "650 nm": 79}, "permittivity_at_633_nm": {"ε1": -25, "ε2": 24}, "dip_in_reflectance": {"wavelength_nm": 410, "reflectance_percent": 71}, "interband_ε2": {"0.5 eV": 134, "0.75 eV": 89, "1 eV": 55, "1.25 eV": 48, "1.5 eV": 39, "2 eV": 23, "3 eV": 13, "5 eV": 2.9}, "plasmonic_quality_−ε1/ε2_at_633_nm": 1.0, "colour_CIELAB": {"L*": 90, "a*": 1, "b*": 2, "C*": 3}, "sunlight_absorbed_by_an_opaque_piece_percent": 21, "daylight_through_a_10_nm_film_percent": 16, "width_of_hyperbolic_range_eV": 0.0, "absorption_of_a_small_sphere_in_water_um2_per_um3": {"400 to 700 nm": 9.7, "700 to 1350 nm": 2.1}, "mean_interband_ε2_from_800_to_2500_nm": 67}, "structure": {"origin_choice": 2, "cell": {"a": 6.476, "c": 6.175}, "sites": [["Ag", "2a", 0.25, 0.25, 0], ["Sn", "8m", 0.0679, 0.9321, 0.2766]], "relaxed_in": "r²SCAN", "starting_structure": "a calculated one, made by putting other elements into a structure from the Materials Project or the Crystallography Open Database and relaxing it with the learned potential PET-OMat"}, "ground_state": {"method": "r²SCAN", "program": "dft", "energy_above_hull_meV_per_atom": 151, "magnetic_order": "none"}, "notes_on_the_results": {"notes": ["With the transitions between bands, the lowest plasmon lies at 12.98 eV, where the mean ε₁ rises through zero and ε₂, with the free electrons' part, is 0.39.", "The mean ε₂ of the transitions between bands is already over 1 at 0.3 eV, the lowest energy that is looked at, so no onset is given. A clear window, in which it stays under 1 just above the plasmon, is looked for only where the plasmon lies under 5 eV.", "The absorption of a small sphere of it in water has no strong, clear peak between 0.5 and 5 eV, but rises to 88 μm² per μm³ by 5 eV. The sphere's plasmon needs ε₁ near −3.5 and a small ε₂."]}, "run_times": {"this_property": ["r²SCAN single point with independent-particle optics (10 atoms, 250 k-points, 148 bands, k·p interpolation between the k-points): 1.7 min on 4 vCPUs (AMD EPYC)."]}}